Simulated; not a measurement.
{"formula": "Rb3HgF6", "space_group": "P2_1/c", "property": "relaxed structure and formation energy", "method": {"name": "r²SCAN", "program": "dft", "known_error": "On oxides and halides in our tests, it missed measured formation enthalpies by 0.07 eV per atom and volumes by 1% on average. Its competing phases and elements may have used any of our builds. Put on one zero, their energies agreed within 0.13 meV per atom in nine of ten, but about one magnetic run in fifty ended in another state."}, "notes": ["A learned potential took the relaxation's first steps, and DFT finished it. No distortion of lower symmetry was looked for, except any that an order of spins or orbitals brings, so the crystal may be unstable against one.", "The values with spin–orbit coupling rest on a further run, with no atom moved and the spins started along c. All the others leave it out.", "The hull is built from a list of measured and predicted phases of these elements, in the same method. Most of those were relaxed by a learned potential and then loosely by DFT, which in a few left the potential's cell as it was.", "A label such as Rb1 counts that element's sites, in the structure's order.", "The formation energy is relative to bcc Rb, solid Hg and F₂ molecules.", "Our list of phases has no other structure of this formula, so none was compared.", "Its gap is called direct or indirect in the zone of the magnetic cell, which is twice as large as the crystal's primitive cell and folds its bands.", "r²SCAN can choose the wrong magnetic order, or give one to a crystal that really has none."], "caution": "Some of these results are doubtful; see the notes after them.", "values": {"formation_energy_eV_per_atom": -2.318, "energy_above_hull_meV_per_atom": 0, "cohesive_energy_eV_per_atom": 3.12, "band_gap_eV": 0.38, "gap_is_direct": true, "least_direct_gap_eV": 0.38, "density_g_per_cm3": 4.61, "volume_Å3_per_atom": 20.59, "magnetic_order": "antiferromagnetic", "kind_of_order_is_decided_in_this_method": false, "net_moment_μB_per_formula_unit": 0.0, "formation_energy_with_spin_orbit_eV_per_atom": -2.323, "band_gap_with_spin_orbit_eV": 0.4, "dimensions_of_bonding": 3, "is_polar": false, "nearest_neighbours_Å": {"Hg–F": 2.09, "Rb–F": 2.69}, "neighbours": {"Rb1": "6 F (2 at 2.69 and 4 at 2.75 Å) [RbF₆ octahedron, angles 81 to 99°]", "Rb2": "8 F at 2.73 to 3.58 Å [1 more F at 3.92 Å]", "Hg": "6 F (2 at 2.09, 2 at 2.12 and 2 at 2.35 Å)", "F1": "1 Hg at 2.12 Å and 4 Rb at 2.75 to 3.23 Å", "F2": "1 Hg at 2.35 Å and 4 Rb (3 at 2.69 to 2.85 and 1 at 3.58 Å)", "F3": "1 Hg at 2.09 Å and 3 Rb (1 at 2.75, 1 at 2.84 and 1 at 2.86 Å)"}, "shortest_distances_of_other_pairs_Å": {"Rb–Rb": 3.82, "Rb–Hg": 3.85}, "lowest_mixture_of_other_formulas": [{"formula": "Rb4HgF6", "space_group": "R-3c", "share_of_atoms": 0.55, "formation_energy_eV_per_atom": -2.569, "structure_is_from": "Alexandria"}, {"formula": "Rb2HgF6", "space_group": "P-3m1", "share_of_atoms": 0.45, "formation_energy_eV_per_atom": -2.011, "structure_is_from": "OQMD"}], "energy_above_that_mixture_meV_per_atom": 0}, "structure": {"cell": {"a": 6.556, "b": 6.898, "c": 11.149, "beta": 125.24}, "sites": [["Rb", "2a", 0, 0, 0], ["Rb", "4e", 0.2231, 0.0535, 0.7474], ["Hg", "2d", 0.5, 0, 0.5], ["F", "4e", 0.2046, 0.1779, 0.462], ["F", "4e", 0.2304, 0.7322, 0.4195], ["F", "4e", 0.3966, 0.0562, 0.2875]], "relaxed_in": "r²SCAN", "before_relaxation": {"source": "a calculated one from the Alexandria database", "space_group": "P2_1/c", "cell": {"a": 6.632, "b": 6.923, "c": 11.509, "beta": 124.96}, "sites": [["Rb", "2a", 0, 0, 0], ["Rb", "4e", 0.2294, 0.0527, 0.7466], ["Hg", "2d", 0.5, 0, 0.5], ["F", "4e", 0.1844, 0.1786, 0.4539], ["F", "4e", 0.2565, 0.7357, 0.4308], ["F", "4e", 0.3874, 0.0535, 0.2799]]}}, "notes_on_the_results": {"notes": ["The lowest orders that were compared lie within 1 meV per magnetic atom of each other, so in this method the crystal would order only below about 10 K, if at all, unless other pairs of spins couple more strongly.", "The magnetic order is undecided, since the lowest states are too close to rank with confidence.", "The gap depends on the order: in r²SCAN and on the same k-points, another state, with a net moment of 1.0 μB per formula unit, has a gap that is 0.13 eV narrower.", "Spin–orbit coupling changes the gap by at most a third, and on average narrows the direct gaps by under a third of the least one, so the bands are taken not to be inverted by it. Its band edges weren't searched for again with spin–orbit coupling, so its gap with that may be too wide.", "In r²SCAN, a gap as narrow as this crystal's is often half the real one, or less."]}, "run_times": {"relaxation_and_ground_state": ["The learned potential PET-MAD, first guess at the structure, which DFT may not use (20 atoms): 21 s on 4 vCPUs (AMD EPYC).", "r²SCAN single point, 2 runs (20 atoms): 15 s (36 k-points, light settings) and 35 s (24 k-points, spin-polarised) on 4 vCPUs (Intel Xeon).", "r²SCAN single point, 15 runs (spin-polarised): from 8 s (20 atoms, 36 k-points, light settings) to 77 s (40 atoms, 48 k-points) on 16 vCPUs (Intel Xeon), summing to 5.5 min.", "r²SCAN relaxation (20 atoms, 96 k-points, spin-polarised, 11 steps): 88 s on 16 vCPUs (Intel Xeon).", "r²SCAN single point with band energies, 3 runs (40 atoms, spin-polarised): from 31 s (18 k-points, bands at 13 k-points) to 2.4 min (48 k-points, bands at 47 k-points) on 16 vCPUs (Intel Xeon), summing to 4.1 min.", "r²SCAN+SOC single point with band energies (40 atoms, 18 k-points, bands at 13 k-points): 1.8 min on 16 vCPUs (Intel Xeon).", "Together these used 3.5 vCPU-hours."]}}